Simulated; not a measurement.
{"series": "Core levels of the products of the adsorption of AcOH on hydroxylated (0001) faces of semiconductors", "what_changes": "the compound", "about": "These values are gathered from the members' own records, and the series may have further members that aren't given here. A pair of members is compared in the methods that have both. The methods disagree on it if two put it in opposite orders, each by more than any stated margin, and it's otherwise too close to tell if one is within that margin. Signs are counted likewise. A percentage is null where the mean size is within the margin. Agreement between methods doesn't show that they're right.", "quantities": [{"quantity": "O 1s binding energy from the clean face's vacuum level, in eV", "methods_and_checks": ["Plane-wave PAW DFT in VASP 6.6.1, as the difference of total energies with and without a core hole, corrected on a surface for the hole's periodic images. Each functional takes the same structure, which r²SCAN+rVV10 in our DFT code relaxed, mostly from a learned potential's proposal. Each element's binding energies are tied to one measured line, so the functionals' agreement on their size shows little, and it's their changes between members that test them. The runs have a frozen core, and on our test molecules r²SCAN's 2p shifts of Al, Si, P and S were on average 6 to 7% larger than all-electron PySCF's, by up to 0.6 eV, and some metals' were off by as large a share or more. A small shift whose initial- and final-state parts nearly cancel can be off by a larger one. A member with unlike atoms of an element gives the sort that its note names. Unless the quantity names an element, that atom can be of another element from one member to the next, as the one that binds comes first. Outside metals each face has its own zero, its vacuum level, so a change of binding energy between faces includes that of their potentials, and spectra wouldn't show it as it stands. Members can differ in their site and coverage, and their own records have the known errors."], "members": [{"member": "AlN(0001), with OH on three in four of the top Al atoms and H₂O on the rest", "note": "1s of O in C2H3O2, bonded to C, and to Al of the surface; its own record has a doubt; its sort is unchecked against measurements", "r²SCAN": 537.33, "HSE06": 537.28, "PBEsol": 537.29}, {"member": "hydroxylated wurtzite ZnO(0001), with 5.6 bridging OH per nm²", "note": "1s of O in C2H3O2, bonded to C, and to Zn of the surface; its own record has a doubt", "r²SCAN": 535.18, "HSE06": 535.13, "PBEsol": 535.23}], "agreement": {"margin": 0.1, "all methods": {"on_each_member's_sign": {"agree": 2, "disagree": 0}, "on_each_pair's_order": {"agree": 1, "disagree": 0}}, "HSE06 against r²SCAN": {"on_each_member's_sign": {"agree": 2, "disagree": 0}, "on_each_pair's_order": {"agree": 1, "disagree": 0}, "mean_difference": -0.05, "mean_absolute_difference_as_percent_of_the_mean_size": 0.0, "mean_absolute_difference_in_changes_between_members_as_percent_of_their_mean_size": 0.0}, "PBEsol against r²SCAN": {"on_each_member's_sign": {"agree": 2, "disagree": 0}, "on_each_pair's_order": {"agree": 1, "disagree": 0}, "mean_difference": 0.005, "mean_absolute_difference_as_percent_of_the_mean_size": 0.0, "mean_absolute_difference_in_changes_between_members_as_percent_of_their_mean_size": 4.2}}}, {"quantity": "shift from free AcOH's O bonded to C, in eV", "methods_and_checks": ["Plane-wave PAW DFT in VASP 6.6.1, as the difference of total energies with and without a core hole, corrected on a surface for the hole's periodic images. Each functional takes the same structure, which r²SCAN+rVV10 in our DFT code relaxed, mostly from a learned potential's proposal. Each element's binding energies are tied to one measured line, so the functionals' agreement on their size shows little, and it's their changes between members that test them. The runs have a frozen core, and on our test molecules r²SCAN's 2p shifts of Al, Si, P and S were on average 6 to 7% larger than all-electron PySCF's, by up to 0.6 eV, and some metals' were off by as large a share or more. A small shift whose initial- and final-state parts nearly cancel can be off by a larger one. A member with unlike atoms of an element gives the sort that its note names. Unless the quantity names an element, that atom can be of another element from one member to the next, as the one that binds comes first. Outside metals each face has its own zero, its vacuum level, so a change of binding energy between faces includes that of their potentials, and spectra wouldn't show it as it stands. Members can differ in their site and coverage, and their own records have the known errors."], "members": [{"member": "AlN(0001), with OH on three in four of the top Al atoms and H₂O on the rest", "note": "1s of O in C2H3O2, bonded to C, and to Al of the surface; counted from free AcOH's O bonded to C; its own record has a doubt; its sort is unchecked against measurements", "r²SCAN": -0.86, "HSE06": -0.92, "PBEsol": -0.97}, {"member": "hydroxylated wurtzite ZnO(0001), with 5.6 bridging OH per nm²", "note": "1s of O in C2H3O2, bonded to C, and to Zn of the surface; counted from free AcOH's O bonded to C; its own record has a doubt", "r²SCAN": -3.01, "HSE06": -3.07, "PBEsol": -3.03}], "agreement": {"margin": 0.1, "all methods": {"on_each_member's_sign": {"agree": 2, "disagree": 0}, "on_each_pair's_order": {"agree": 1, "disagree": 0}}, "HSE06 against r²SCAN": {"on_each_member's_sign": {"agree": 2, "disagree": 0}, "on_each_pair's_order": {"agree": 1, "disagree": 0}, "mean_difference": -0.06, "mean_absolute_difference_as_percent_of_the_mean_size": 3.1, "mean_absolute_difference_in_changes_between_members_as_percent_of_their_mean_size": 0.0}, "PBEsol against r²SCAN": {"on_each_member's_sign": {"agree": 2, "disagree": 0}, "on_each_pair's_order": {"agree": 1, "disagree": 0}, "mean_difference": -0.065, "mean_absolute_difference_as_percent_of_the_mean_size": 3.4, "mean_absolute_difference_in_changes_between_members_as_percent_of_their_mean_size": 4.2}}}, {"quantity": "C 1s binding energy from the clean face's vacuum level, in eV", "methods_and_checks": ["Plane-wave PAW DFT in VASP 6.6.1, as the difference of total energies with and without a core hole, corrected on a surface for the hole's periodic images. Each functional takes the same structure, which r²SCAN+rVV10 in our DFT code relaxed, mostly from a learned potential's proposal. Each element's binding energies are tied to one measured line, so the functionals' agreement on their size shows little, and it's their changes between members that test them. The runs have a frozen core, and on our test molecules r²SCAN's 2p shifts of Al, Si, P and S were on average 6 to 7% larger than all-electron PySCF's, by up to 0.6 eV, and some metals' were off by as large a share or more. A small shift whose initial- and final-state parts nearly cancel can be off by a larger one. A member with unlike atoms of an element gives the sort that its note names. Unless the quantity names an element, that atom can be of another element from one member to the next, as the one that binds comes first. Outside metals each face has its own zero, its vacuum level, so a change of binding energy between faces includes that of their potentials, and spectra wouldn't show it as it stands. Members can differ in their site and coverage, and their own records have the known errors."], "members": [{"member": "AlN(0001), with OH on three in four of the top Al atoms and H₂O on the rest", "note": "1s of C in C2H3O2, bonded to 2 O and C; its own record has a doubt; its sort is unchecked against measurements. Its energy was slow to settle, probably as electrons drifted into a level that the hole pulls down, so every functional's value may include some or all of that transfer.", "r²SCAN": 294.0, "HSE06": 294.27, "PBEsol": 293.79}, {"member": "hydroxylated wurtzite ZnO(0001), with 5.6 bridging OH per nm²", "note": "1s of C in C2H3O2, bonded to 2 O and C; its own record has a doubt. Its energy was slow to settle, probably as electrons drifted into a level that the hole pulls down, so every functional's value may include some or all of that transfer.", "r²SCAN": 291.84, "HSE06": 292.19, "PBEsol": 291.76}], "agreement": {"margin": 0.1, "all methods": {"on_each_member's_sign": {"agree": 2, "disagree": 0}, "on_each_pair's_order": {"agree": 1, "disagree": 0}}, "HSE06 against r²SCAN": {"on_each_member's_sign": {"agree": 2, "disagree": 0}, "on_each_pair's_order": {"agree": 1, "disagree": 0}, "mean_difference": 0.31, "mean_absolute_difference_as_percent_of_the_mean_size": 0.1, "mean_absolute_difference_in_changes_between_members_as_percent_of_their_mean_size": 3.7}, "PBEsol against r²SCAN": {"on_each_member's_sign": {"agree": 2, "disagree": 0}, "on_each_pair's_order": {"agree": 1, "disagree": 0}, "mean_difference": -0.145, "mean_absolute_difference_as_percent_of_the_mean_size": 0.0, "mean_absolute_difference_in_changes_between_members_as_percent_of_their_mean_size": 6.0}}}, {"quantity": "shift from free AcOH's C bonded to 2 O and C, in eV", "methods_and_checks": ["Plane-wave PAW DFT in VASP 6.6.1, as the difference of total energies with and without a core hole, corrected on a surface for the hole's periodic images. Each functional takes the same structure, which r²SCAN+rVV10 in our DFT code relaxed, mostly from a learned potential's proposal. Each element's binding energies are tied to one measured line, so the functionals' agreement on their size shows little, and it's their changes between members that test them. The runs have a frozen core, and on our test molecules r²SCAN's 2p shifts of Al, Si, P and S were on average 6 to 7% larger than all-electron PySCF's, by up to 0.6 eV, and some metals' were off by as large a share or more. A small shift whose initial- and final-state parts nearly cancel can be off by a larger one. A member with unlike atoms of an element gives the sort that its note names. Unless the quantity names an element, that atom can be of another element from one member to the next, as the one that binds comes first. Outside metals each face has its own zero, its vacuum level, so a change of binding energy between faces includes that of their potentials, and spectra wouldn't show it as it stands. Members can differ in their site and coverage, and their own records have the known errors."], "members": [{"member": "AlN(0001), with OH on three in four of the top Al atoms and H₂O on the rest", "note": "1s of C in C2H3O2, bonded to 2 O and C; counted from free AcOH's C bonded to 2 O and C; its own record has a doubt; its sort is unchecked against measurements. Its energy was slow to settle, probably as electrons drifted into a level that the hole pulls down, so every functional's value may include some or all of that transfer.", "r²SCAN": -1.26, "HSE06": -1.21, "PBEsol": -1.38}, {"member": "hydroxylated wurtzite ZnO(0001), with 5.6 bridging OH per nm²", "note": "1s of C in C2H3O2, bonded to 2 O and C; counted from free AcOH's C bonded to 2 O and C; its own record has a doubt. Its energy was slow to settle, probably as electrons drifted into a level that the hole pulls down, so every functional's value may include some or all of that transfer.", "r²SCAN": -3.41, "HSE06": -3.29, "PBEsol": -3.41}], "agreement": {"margin": 0.1, "all methods": {"on_each_member's_sign": {"agree": 2, "disagree": 0}, "on_each_pair's_order": {"agree": 1, "disagree": 0}}, "HSE06 against r²SCAN": {"on_each_member's_sign": {"agree": 2, "disagree": 0}, "on_each_pair's_order": {"agree": 1, "disagree": 0}, "mean_difference": 0.085, "mean_absolute_difference_as_percent_of_the_mean_size": 3.6, "mean_absolute_difference_in_changes_between_members_as_percent_of_their_mean_size": 3.3}, "PBEsol against r²SCAN": {"on_each_member's_sign": {"agree": 2, "disagree": 0}, "on_each_pair's_order": {"agree": 1, "disagree": 0}, "mean_difference": -0.06, "mean_absolute_difference_as_percent_of_the_mean_size": 2.6, "mean_absolute_difference_in_changes_between_members_as_percent_of_their_mean_size": 5.6}}}, {"quantity": "shift from free AcOH's C bonded to 3 H and C, in eV", "methods_and_checks": ["Plane-wave PAW DFT in VASP 6.6.1, as the difference of total energies with and without a core hole, corrected on a surface for the hole's periodic images. Each functional takes the same structure, which r²SCAN+rVV10 in our DFT code relaxed, mostly from a learned potential's proposal. Each element's binding energies are tied to one measured line, so the functionals' agreement on their size shows little, and it's their changes between members that test them. The runs have a frozen core, and on our test molecules r²SCAN's 2p shifts of Al, Si, P and S were on average 6 to 7% larger than all-electron PySCF's, by up to 0.6 eV, and some metals' were off by as large a share or more. A small shift whose initial- and final-state parts nearly cancel can be off by a larger one. A member with unlike atoms of an element gives the sort that its note names. Unless the quantity names an element, that atom can be of another element from one member to the next, as the one that binds comes first. Outside metals each face has its own zero, its vacuum level, so a change of binding energy between faces includes that of their potentials, and spectra wouldn't show it as it stands. Members can differ in their site and coverage, and their own records have the known errors."], "members": [{"member": "AlN(0001), with OH on three in four of the top Al atoms and H₂O on the rest", "note": "1s of C in C2H3O2, bonded to 3 H and C; counted from free AcOH's C bonded to 3 H and C; its own record has a doubt; its sort is unchecked against measurements", "r²SCAN": -1.5, "HSE06": -1.49, "PBEsol": -1.57}, {"member": "hydroxylated wurtzite ZnO(0001), with 5.6 bridging OH per nm²", "note": "1s of C in C2H3O2, bonded to 3 H and C; counted from free AcOH's C bonded to 3 H and C; its own record has a doubt", "r²SCAN": -2.54, "HSE06": -2.52, "PBEsol": -2.56}], "agreement": {"margin": 0.1, "all methods": {"on_each_member's_sign": {"agree": 2, "disagree": 0}, "on_each_pair's_order": {"agree": 1, "disagree": 0}}, "HSE06 against r²SCAN": {"on_each_member's_sign": {"agree": 2, "disagree": 0}, "on_each_pair's_order": {"agree": 1, "disagree": 0}, "mean_difference": 0.015, "mean_absolute_difference_as_percent_of_the_mean_size": 0.7, "mean_absolute_difference_in_changes_between_members_as_percent_of_their_mean_size": 1.0}, "PBEsol against r²SCAN": {"on_each_member's_sign": {"agree": 2, "disagree": 0}, "on_each_pair's_order": {"agree": 1, "disagree": 0}, "mean_difference": -0.045, "mean_absolute_difference_as_percent_of_the_mean_size": 2.2, "mean_absolute_difference_in_changes_between_members_as_percent_of_their_mean_size": 4.8}}}, {"quantity": "shift from the substrate's own line, of a surface atom that the species has changed, in eV", "methods_and_checks": ["Plane-wave PAW DFT in VASP 6.6.1, as the difference of total energies with and without a core hole, corrected on a surface for the hole's periodic images. Each functional takes the same structure, which r²SCAN+rVV10 in our DFT code relaxed, mostly from a learned potential's proposal. Each element's binding energies are tied to one measured line, so the functionals' agreement on their size shows little, and it's their changes between members that test them. The runs have a frozen core, and on our test molecules r²SCAN's 2p shifts of Al, Si, P and S were on average 6 to 7% larger than all-electron PySCF's, by up to 0.6 eV, and some metals' were off by as large a share or more. A small shift whose initial- and final-state parts nearly cancel can be off by a larger one. A member with unlike atoms of an element gives the sort that its note names. Unless the quantity names an element, that atom can be of another element from one member to the next, as the one that binds comes first. Outside metals each face has its own zero, its vacuum level, so a change of binding energy between faces includes that of their potentials, and spectra wouldn't show it as it stands. Members can differ in their site and coverage, and their own records have the known errors."], "members": [{"member": "AlN(0001), with OH on three in four of the top Al atoms and H₂O on the rest", "note": "2p3/2 of surface Al bonded to 3 N, and to O of the species; its own record has a doubt; its sort is unchecked against measurements. Its polar slab has a field that, by a PBEsol test of one ending, lowers the top's lines against the substrate's own by roughly 0.55 eV, which can be most of a shift.", "r²SCAN": 0.17, "HSE06": 0.18, "PBEsol": 0.16}, {"member": "hydroxylated wurtzite ZnO(0001), with 5.6 bridging OH per nm²", "note": "2p3/2 of surface Zn bonded to 3 O, and to O of the species; its own record has a doubt. Its polar slab has a field that, by a PBEsol test of one ending, lowers the top's lines against the substrate's own by roughly 0.2 eV, which can be most of a shift.", "r²SCAN": 0.12, "HSE06": 0.17, "PBEsol": 0.1}], "agreement": {"margin": 0.1, "all methods": {"on_each_member's_sign": {"agree": 1, "disagree": 0, "too_close_to_tell": 1}, "on_each_pair's_order": {"agree": 0, "disagree": 0, "too_close_to_tell": 1}}, "HSE06 against r²SCAN": {"on_each_member's_sign": {"agree": 2, "disagree": 0}, "on_each_pair's_order": {"agree": 0, "disagree": 0, "too_close_to_tell": 1}, "mean_difference": 0.03, "mean_absolute_difference_as_percent_of_the_mean_size": 20.7, "mean_absolute_difference_in_changes_between_members_as_percent_of_their_mean_size": null}, "PBEsol against r²SCAN": {"on_each_member's_sign": {"agree": 1, "disagree": 0, "too_close_to_tell": 1}, "on_each_pair's_order": {"agree": 0, "disagree": 0, "too_close_to_tell": 1}, "mean_difference": -0.015, "mean_absolute_difference_as_percent_of_the_mean_size": 10.3, "mean_absolute_difference_in_changes_between_members_as_percent_of_their_mean_size": null}}}]}